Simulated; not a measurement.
{"formula": "SrCaMgSbAs", "space_group": "Cmc2_1", "property": "relaxed structure and formation energy", "method": {"name": "r²SCAN+rVV10", "program": "dft"}, "notes": ["A learned potential took the relaxation's first steps, and DFT finished it. No distortion of lower symmetry was looked for, except any that an order of spins or orbitals brings, so the crystal may be unstable against one.", "The values with spin–orbit coupling rest on a further run, with no atom moved. All the others leave it out.", "The hull is built from a list of measured and predicted phases of these elements, in the same method. Most of those were relaxed by a learned potential and then loosely by DFT, which in a few left the potential's cell as it was.", "Our list of phases has no other structure of this formula, so none was compared.", "The gap in r²SCAN+rVV10 is typically 20 to 30% too narrow, by our tests."], "values": {"formation_energy_eV_per_atom": -1.161, "energy_above_hull_meV_per_atom": 41, "cohesive_energy_eV_per_atom": 3.53, "band_gap_eV": 1.29, "gap_is_direct": false, "least_direct_gap_eV": 1.38, "density_g_per_cm3": 3.93, "volume_Å3_per_atom": 29.45, "magnetic_order": "none", "formation_energy_with_spin_orbit_eV_per_atom": -1.161, "band_gap_with_spin_orbit_eV": 1.19, "least_direct_gap_with_spin_orbit_eV": 1.33, "dimensions_of_bonding": 3, "is_polar": true, "nearest_neighbours_Å": {"Mg–As": 2.65, "Mg–Sb": 2.91, "Ca–As": 2.99, "Sr–As": 3.07}, "neighbours": {"Sr": "1 As at 3.07 Å and 4 Sb (2 at 3.31 and 2 at 3.32 Å)", "Ca": "3 As (1 at 2.99 and 2 at 3.06 Å) and 2 Sb at 3.28 Å [CaAs₃, with angles of 93 and 117°]", "Mg": "2 As at 2.65 Å and 2 Sb at 2.91 and 3.01 Å [MgAs₂Sb₂ tetrahedron, angles 102 to 115°]", "Sb": "2 Mg at 2.91 and 3.01 Å, 2 Ca at 3.28 Å and 4 Sr (2 at 3.31 and 2 at 3.32 Å)", "As": "2 Mg at 2.65 Å (115° apart), 3 Ca (1 at 2.99 and 2 at 3.06 Å) and 1 Sr at 3.07 Å"}, "shortest_distances_of_other_pairs_Å": {"Sr–Mg": 3.51, "Ca–Mg": 3.53}, "lowest_mixture_of_other_formulas": [{"formula": "SrMg2As2", "space_group": "P-3m1", "share_of_atoms": 0.5, "formation_energy_eV_per_atom": -1.161, "structure_is_from": "the Materials Project"}, {"formula": "SrCa2Sb2", "space_group": "P-3m1", "share_of_atoms": 0.5, "formation_energy_eV_per_atom": -1.244, "structure_is_by_analogy": true}], "energy_above_that_mixture_meV_per_atom": 41}, "structure": {"cell": {"a": 4.46, "b": 16.428, "c": 8.04}, "sites": [["Sr", "4a", 0, 0.0456, 0], ["Ca", "4a", 0, 0.2106, 0.3671], ["Mg", "4a", 0, 0.3988, 0.1557], ["Sb", "4a", 0, 0.432, 0.8004], ["As", "4a", 0, 0.1796, 0.7333]], "relaxed_in": "r²SCAN+rVV10", "before_relaxation": {"source": "a calculated one from the Open Quantum Materials Database", "space_group": "Cmc2_1", "cell": {"a": 4.493, "b": 16.566, "c": 8.09}, "sites": [["Sr", "4a", 0, 0.0443, 0], ["Ca", "4a", 0, 0.2112, 0.3711], ["Mg", "4a", 0, 0.399, 0.1583], ["Sb", "4a", 0, 0.4305, 0.8001], ["As", "4a", 0, 0.1797, 0.7367]]}}, "notes_on_the_results": {"notes": ["Through its 3 As, Ca shares corners with 6 Ca (Ca–As–Ca 93 to 104°). That count leaves out Sr, Mg and Sb.", "The formation energy is relative to fcc Sr (ferromagnetic in r²SCAN+rVV10, unlike the real metal; the moments lower that metal by about 8 meV per Sr atom), fcc Ca, hcp Mg, rhombohedral Sb and grey As.", "No moments survive from a start with parallel spins.", "The band gap is indirect, from Γ to the zone-boundary point k = (0, 1, 0). The least direct gap lies at the zone-boundary point k = (0, 1, 0). Here k is in the reciprocal axes of the conventional cell."], "on_the_method": {"known_error": "On compounds with a large volume per atom in our tests, it missed measured formation enthalpies by 0.06 eV per atom and volumes by 1.7% on average. Its competing phases and elements may have used any of our builds. Put on one zero, their energies agreed within 0.13 meV per atom in nine of ten, but about one magnetic run in fifty ended in another state."}}, "run_times": {"relaxation_and_ground_state": ["The learned potential PET-MAD, first guess at the structure, which DFT may not use (10 atoms): 13 s on 4 vCPUs (AMD EPYC).", "r²SCAN+rVV10 single point, 3 runs (10 atoms): from 11 s (24 k-points) to 27 s (144 k-points) on 4 vCPUs, summing to 58 s.", "r²SCAN+rVV10 relaxation (10 atoms, 45 k-points, 6 steps): 26 s on 4 vCPUs (AMD EPYC).", "r²SCAN+rVV10 single point with band energies (10 atoms, 45 k-points, bands at 45 k-points): 9 s on 16 vCPUs (AMD EPYC).", "r²SCAN+rVV10 single point with band energies (10 atoms, 45 k-points, bands at 8 k-points): 13 s on 4 vCPUs (AMD EPYC).", "r²SCAN+rVV10+SOC single point with band energies (10 atoms, 24 k-points, bands at 10 k-points): 12 s on 16 vCPUs (AMD EPYC).", "Together these used 13 vCPU-minutes."]}}